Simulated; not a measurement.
{"formula": "WCoB", "space_group": "P2_1/m", "property": "orbital make-up of the electronic states", "method": {"name": "r²SCAN, with Löwdin's projections of the states", "program": "our DFT code", "known_error": "In our tests on 61 crystals, our DFT code and VASP agreed within 0.05 eV on a centre and 1 point on a share nine times in ten, but another choice of orbitals often changes a share by 10 to 60% of itself, and typically moves a centre by 0.1 eV, or by 0.3 for an early metal's d and 0.7 for a metal's p."}, "notes": ["Our DFT code projects the states on free atoms' orbitals, made orthogonal by Löwdin's method, and our own script averages over energy, so counts and shares are approximate.", "A shell's centre is the mean energy of the middle 80% of its filled states, over all its element's atoms, and its marks are the means around their 10% and 90% points. Its count includes its share of the bonds, so a formally empty shell has one too.", "Energies are from the Fermi level, and states are counted down to −12 eV, or −17 for W 5d and B 2p. A shell may have gaps between its marks, so its centre is a mean and needn't be a level. Weight in a distant band can pull a mark far out, and the centre too.", "Densities of states are of both spins, and are converged to about 5%, except beside narrow peaks and in dips. Those at the Fermi level are averaged over about 0.1 eV, so beside a steep edge they take in its tail.", "The rest of the states lies in shells that aren't named, such as most elements' outer s, or in no orbital, as between the atoms. Most metals' empty p shells aren't projected on, so their neighbours' counts and shares take in part of that weight.", "These states are calculated without spin–orbit coupling, which would split W 5d.", "The remaining notes are on the crystal's structure and ground state.", "r²SCAN puts the magnetic metals Cr, Fe and Co too low in energy beside many of their compounds, so one that has been made can seem unstable, most of all where that element is among its competing phases."], "values": {"filled_shells": {"W 5d": {"electrons_per_atom": 4.9, "centre_eV": -3.92, "lower_mark_eV": -7.7, "upper_mark_eV": -1.0}, "Co 3d": {"electrons_per_atom": 7.8, "centre_eV": -2.5, "lower_mark_eV": -5.1, "upper_mark_eV": -0.7}, "B 2p": {"electrons_per_atom": 2.7, "centre_eV": -4.73, "lower_mark_eV": -7.4, "upper_mark_eV": -2.0}}, "states_at_the_fermi_level_per_eV_per_atom": 0.46, "mean_states_per_eV_per_atom_in_ranges_from_the_fermi_level": {"−1.5 to 0 eV": 0.79, "−0.3 to 0 eV": 0.48, "0 to 0.3 eV": 0.43, "0 to 1.5 eV": 0.56}, "shares_at_the_fermi_level_percent": {"Co 3d": 51, "W 5d": 39, "B 2p": 7, "the rest": 4}, "states_at_the_fermi_level_per_eV_per_atom_of_its_element": {"W 5d": 0.53, "Co 3d": 0.69, "B 2p": 0.093}}, "structure": {"cell": {"a": 5.723, "b": 3.238, "c": 9.828, "beta": 90.48}, "sites": [["W", "2e", 0.0273, 0.25, 0.2117], ["W", "2e", 0.5313, 0.25, 0.1179], ["W", "2e", 0.6508, 0.25, 0.4216], ["Co", "2e", 0.0059, 0.25, 0.5901], ["Co", "2e", 0.1448, 0.25, 0.9622], ["Co", "2e", 0.6367, 0.25, 0.7039], ["B", "2e", 0.233, 0.25, 0.4196], ["B", "2e", 0.2683, 0.25, 0.7504], ["B", "2e", 0.7666, 0.25, 0.9162]], "relaxed_in": "r²SCAN", "starting_structure": "a calculated one from the Alexandria database"}, "ground_state": {"method": "r²SCAN", "program": "our DFT code", "energy_above_hull_meV_per_atom": 44, "magnetic_order": "none"}, "notes_on_the_results": {"notes": ["Within 1.5 eV of the Fermi level the density of states, per eV and atom and averaged over about 0.1 eV, is highest (1.10) at −1.30 eV. Within 1.5 eV of the Fermi level it is lowest (0.40) at +0.15 eV.", "The remaining notes are on the crystal's structure and ground state.", "The crystal lies 44 meV per atom above another structure of this formula, a measured one (COD 1511056) in space group Pnma."]}, "run_times": {"this_property": ["Our DFT code, r²SCAN single point with density of states (18 atoms, 264 k-points, 1,680-point k-mesh for the density of states): 1.7 min on 16 vCPUs (Intel Xeon)."]}}